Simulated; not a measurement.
{"formula": "Mg3IrAg2", "space_group": "Cmmm", "property": "orbital make-up of the electronic states", "method": {"name": "r²SCAN, with Löwdin's projections of the states", "program": "our DFT code", "known_error": "In our tests on 61 crystals, our DFT code and VASP agreed within 0.05 eV on a centre and 1 point on a share nine times in ten, but another choice of orbitals often changes a share by 10 to 60% of itself, and typically moves a centre by 0.1 eV, or by 0.3 for an early metal's d and 0.7 for a metal's p."}, "notes": ["Our DFT code projects the states on free atoms' orbitals, made orthogonal by Löwdin's method, and our own script averages over energy, so counts and shares are approximate.", "A shell's centre is the mean energy of the middle 80% of its filled states, over all its element's atoms, and its marks are the means around their 10% and 90% points. Its count includes its share of the bonds, so a formally empty shell has one too.", "Energies are from the Fermi level, and states are counted down to −12 eV. A shell may have gaps between its marks, so its centre is a mean and needn't be a level. Weight in a distant band can pull a mark far out, and the centre too.", "Densities of states are of both spins, and are converged to about 5%, except beside narrow peaks and in dips. Those at the Fermi level are averaged over about 0.1 eV, so beside a steep edge they take in its tail.", "These states are calculated without spin–orbit coupling, which would split Ir 5d."], "caution": "Some of these results are doubtful; see the notes after them.", "structure": {"cell": {"a": 4.469, "b": 13.427, "c": 6.713}, "sites": [["Mg", "4k", 0, 0, 0.2356], ["Mg", "8n", 0, 0.3276, 0.2292], ["Ir", "4i", 0, 0.1634, 0], ["Ag", "2b", 0.5, 0, 0], ["Ag", "2c", 0.5, 0, 0.5], ["Ag", "4j", 0, 0.1638, 0.5]], "relaxed_in": "r²SCAN", "starting_structure": "a calculated one from the Alexandria database"}, "values": {"filled_shells": {"Ir 5d": {"electrons_per_atom": 8.7, "centre_eV": -2.27, "lower_mark_eV": -3.8, "upper_mark_eV": -1.1}, "Ag 4d": {"electrons_per_atom": 9.9, "centre_eV": -5.45, "lower_mark_eV": -6.1, "upper_mark_eV": -4.5}}, "states_at_the_fermi_level_per_eV_per_atom": 0.32, "mean_states_per_eV_per_atom_in_ranges_from_the_fermi_level": {"−1.5 to 0 eV": 0.4, "−0.3 to 0 eV": 0.31, "0 to 0.3 eV": 0.35, "0 to 1.5 eV": 0.3}, "shares_at_the_fermi_level_percent": {"Ir 5d": 27, "Ag 4d": 4, "the rest": 69}, "states_at_the_fermi_level_per_eV_per_atom_of_its_element": {"Ir 5d": 0.51, "Ag 4d": 0.036}}, "ground_state": {"method": "r²SCAN", "program": "our DFT code", "energy_above_hull_meV_per_atom": 14, "magnetic_order": "none"}, "notes_on_the_results": {"notes": ["Within 1.5 eV of the Fermi level the density of states, per eV and atom and averaged over about 0.1 eV, is highest (0.74) at the lower end of that range. Within 1.5 eV of the Fermi level it is lowest (0.23) at +1.45 eV.", "The rest of the states lies in shells that aren't named, such as most elements' outer s, or in no orbital, as between the atoms. At the Fermi level it is so large that the named shells are a poor description. Most metals' empty p shells aren't projected on, so their neighbours' counts and shares take in part of that weight."]}, "run_times": {"this_property": ["Our DFT code, r²SCAN single point with density of states (12 atoms, 486 k-points, 2,560-point k-mesh for the density of states): 43 s on 16 vCPUs (AMD EPYC)."]}}